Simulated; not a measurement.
{"formula": "MnAu6Al2", "space_group": "C2/m", "property": "orbital make-up of the electronic states", "method": {"name": "r²SCAN, with Löwdin's projections of the states", "program": "our DFT code", "known_error": "In our tests on 61 crystals, our DFT code and VASP agreed within 0.05 eV on a centre and 1 point on a share nine times in ten, but another choice of orbitals often changes a share by 10 to 60% of itself, and typically moves a centre by 0.1 eV, or by 0.3 for an early metal's d and 0.7 for a metal's p."}, "notes": ["Our DFT code projects the states on free atoms' orbitals, made orthogonal by Löwdin's method, and our own script averages over energy, so counts and shares are approximate.", "A shell's centre is the mean energy of the middle 80% of its filled states, over all its element's atoms, and its marks are the means around their 10% and 90% points. Its count includes its share of the bonds, so a formally empty shell has one too.", "Energies are from the Fermi level, and states are counted down to −12 eV, or −17 for Al 3p. A shell may have gaps between its marks, so its centre is a mean and needn't be a level. Weight in a distant band can pull a mark far out, and the centre too.", "Densities of states are of both spins, and are converged to about 5%, except beside narrow peaks and in dips. Those at the Fermi level are averaged over about 0.1 eV, so beside a steep edge they take in its tail.", "These states are calculated without spin–orbit coupling, which would split Au 5d.", "The remaining notes are on the crystal's structure and ground state.", "r²SCAN can give a metal moments that are too large, or that the real one lacks, and can choose the wrong order."], "caution": "Some of these results are doubtful; see the notes after them.", "values": {"filled_shells": {"Mn 3d": {"electrons_per_atom": 5.5, "centre_eV": -3.42, "lower_mark_eV": -5.7, "upper_mark_eV": -1.8}, "Au 5d": {"electrons_per_atom": 9.7, "centre_eV": -5.14, "lower_mark_eV": -6.9, "upper_mark_eV": -3.3}, "Al 3p": {"electrons_per_atom": 2.5, "centre_eV": -4.57, "lower_mark_eV": -8.1, "upper_mark_eV": -0.8}}, "states_at_the_fermi_level_per_eV_per_atom": 0.25, "mean_states_per_eV_per_atom_in_ranges_from_the_fermi_level": {"−1.5 to 0 eV": 0.29, "−0.3 to 0 eV": 0.26, "0 to 0.3 eV": 0.23, "0 to 1.5 eV": 0.28}, "shares_at_the_fermi_level_percent": {"Al 3p": 24, "Au 5d": 15, "Mn 3d": 13, "the rest": 48}, "states_at_the_fermi_level_per_eV_per_atom_of_its_element": {"Mn 3d": 0.3, "Au 5d": 0.055, "Al 3p": 0.28}}, "structure": {"cell": {"a": 8.982, "b": 4.721, "c": 8.316, "beta": 122.32}, "sites": [["Mn", "2a", 0, 0, 0], ["Au", "4i", 0.0354, 0, 0.3552], ["Au", "4i", 0.331, 0, 0.3244], ["Au", "4i", 0.3255, 0, 0.9709], ["Al", "4i", 0.3556, 0, 0.6781]], "relaxed_in": "r²SCAN", "starting_structure": "a calculated one from the Open Quantum Materials Database"}, "ground_state": {"method": "r²SCAN", "program": "our DFT code", "energy_above_hull_meV_per_atom": 4, "magnetic_order": "antiferromagnetic"}, "notes_on_the_results": {"notes": ["Within 1.5 eV of the Fermi level the density of states, per eV and atom and averaged over about 0.1 eV, is highest (0.44) at the upper end of that range. Within 1.5 eV of the Fermi level it is lowest (0.22) at +0.25 eV.", "The rest of the states lies in shells that aren't named, such as most elements' outer s, or in no orbital, as between the atoms. At the Fermi level it is so large that the named shells are a poor description. Most metals' empty p shells aren't projected on, so their neighbours' counts and shares take in part of that weight."]}, "run_times": {"this_property": ["Our DFT code, r²SCAN single point with density of states (18 atoms, 243 k-points, 1,280-point k-mesh for the density of states, spin-polarised): 2.2 min on 16 vCPUs (AMD EPYC)."]}}